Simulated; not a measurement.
{"formula": "KZn4(BO3)3", "space_group": "P2/c", "property": "relaxed structure and ground state", "method": {"name": "r²SCAN", "program": "dft", "in_general": "The crystal is relaxed with density functional theory in a plane-wave PAW code, using r²SCAN, a meta-GGA functional, with spin. DFT starts from a learned potential's guess (PET-MAD or PET-OMat) where that lies near the starting structure, and from the starting structure too where the guess goes far. A few collinear magnetic orders are tried wherever a moment survives, and the relaxation keeps the starting symmetry unless such an order lowers it. All this is at 0 K, for perfectly ordered crystals, without zero-point energy, spin–orbit coupling, a Hubbard U or long-range dispersion forces."}, "structure": {"cell": {"a": 6.891, "b": 4.99, "c": 12.508, "beta": 92.81}, "sites": [["K", "2e", 0, 0.2012, 0.25], ["Zn", "4g", 0.208, 0.337, 0.5601], ["Zn", "4g", 0.4881, 0.1515, 0.1231], ["B", "2f", 0.5, 0.6557, 0.25], ["B", "4g", 0.1868, 0.1507, 0.9502], ["O", "2f", 0.5, 0.3793, 0.25], ["O", "4g", 0.039, 0.2497, 0.8882], ["O", "4g", 0.2576, 0.1091, 0.4337], ["O", "4g", 0.2742, 0.2943, 0.0347], ["O", "4g", 0.4072, 0.2066, 0.6674]], "relaxed_in": "r²SCAN", "starting_structure": "a measured one from the Crystallography Open Database", "before_relaxation": {"space_group": "P2/c", "cell": {"a": 6.882, "b": 4.994, "c": 12.575, "beta": 92.95}, "sites": [["K", "2e", 0, 0.2044, 0.25], ["Zn", "4g", 0.2083, 0.3351, 0.5602], ["Zn", "4g", 0.4894, 0.1532, 0.1239], ["B", "2f", 0.5, 0.6592, 0.25], ["B", "4g", 0.1901, 0.1554, 0.9513], ["O", "2f", 0.5, 0.3815, 0.25], ["O", "4g", 0.0417, 0.2567, 0.8897], ["O", "4g", 0.2575, 0.1056, 0.4347], ["O", "4g", 0.2755, 0.2961, 0.035], ["O", "4g", 0.4067, 0.204, 0.668]]}}, "values": {"volume_Å3_per_atom": 12.64, "density_g_per_cm3": 3.69, "formation_energy_eV_per_atom": -2.13, "cohesive_energy_eV_per_atom": 5.12, "band_gap_eV": 3.43, "least_direct_gap_eV": 3.45, "magnetic_order": "none"}, "measured": ["Measured at an unlisted temperature: a = 6.882 Å, b = 4.994 Å, c = 12.575 Å and β = 92.95° (Chen et al., Solid State Sciences, 2004; COD 1510922). The relaxed volume is 0.5% smaller. In the measured cell, the relaxed fractional coordinates put every atom within 0.05 Å of its measured place."], "notes_on_the_results": {"notes": ["Relaxed KZn₄(BO₃)₃: space group P2/c, 34 atoms in the primitive cell, 12.64 Å³ per atom, 3.69 g/cm³", "Neighbours: K has 12 O (4 at 2.84 to 2.87 and 8 at 3.24 to 3.66 Å) [2 more O at 4.24 Å]. Zn1 and Zn2 have 4 O at 1.90 to 1.99 Å [ZnO₄ tetrahedron, angles 102 to 121°]. B1 and B2 have 3 O at 1.34 to 1.40 Å. O1 has 1 B at 1.38 Å, 2 Zn at 1.95 Å and 2 K at 3.56 Å. O2 has 1 B at 1.34 Å, 1 Zn at 1.90 Å (B–O–Zn 124°) and 2 K at 2.84 and 3.24 Å. O3 has 1 B at 1.40 Å, 2 Zn at 1.94 and 1.99 Å and 1 K at 2.87 Å. O4 has 1 B at 1.39 Å, 2 Zn at 1.93 Å and 1 K at 3.40 Å. O5 has 1 B at 1.37 Å and 2 Zn at 1.96 and 1.98 Å. The shortest Zn–Zn distance is 3.17 Å, K–B 3.27 Å and K–Zn 3.65 Å.", "Formation energy: −2.130 eV per atom, from bcc K (space group Im-3m), hcp Zn (space group P6_3/mmc), α-rhombohedral B (space group R-3m) and O₂ molecules.", "Magnetism: no moments survive from a start with parallel spins.", "Band gap (r²SCAN): 3.43 eV, indirect, from the zone-boundary point k = (0.5, 0.5, −0.5) to Γ. The least direct gap is 3.45 eV, at Γ. Here k is in the reciprocal axes of the conventional cell."]}, "run_times": {"this_calculation": ["The learned potential PET-MAD, first guess at the structure, which DFT may not use (34 atoms): 19 s on 4 vCPUs (Intel Xeon).", "r²SCAN single point, 2 runs (34 atoms): 8 s (24 k-points, spin-polarised) and 9 s (96 k-points) on 16 vCPUs (AMD EPYC).", "r²SCAN relaxation (34 atoms, 24 k-points, 5 steps): 7 s on 16 vCPUs (AMD EPYC).", "r²SCAN single point with band energies, 2 runs (34 atoms, 24 k-points): 5 s (bands at 11 k-points) and 46 s (bands at 77 k-points) on 16 vCPUs.", "Together these used 21 vCPU-minutes."]}}